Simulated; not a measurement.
{"material": "amorphous SiO₂/largely crystalline HfO₂ with an oxide layer of 50% Ge and 50% Pm", "family": "dipole layers between amorphous silica and largely crystalline hafnia", "design": {"dopant": "Pm", "codopant": "Ge", "share": 50}, "added_cations_1e14_per_cm2": {"Ge": 3.63, "Pm": 3.63}, "method": "Learned potentials made this structure. NEP89 quenched the two films, and PET-MAD relaxed them, and then, with every mass set to 25 u, melted the middle of the stack at 5000 K, held it at 3200 K for 4.5 ps, cooled it to 1400 K in 9 ps and then to 100 K, and relaxed it. r²SCAN in our DFT code at 500 eV (PAW, Γ point, dipole correction) then relaxed it for up to 12 steps, towards 0.12 eV/Å. Atoms tagged 0 stayed where the potentials put them, and those tagged 2 moved as one body. The undoped stacks' and crystalline oxides' values were calculated beforehand in our DFT code, with the same PAW files. A threshold shift is the vacuum step of a blank, which is the same stack with a layer of HfO₂, less this stack's. The learned potential is poor for open 4f shells, so it melted La in place of Pm, and only the DFT relaxation tells the two apart. There Pm is trivalent, with its 4f electrons held in the core, so their levels are left out of the gap.", "check_against_measurements": "This method missed its check: for six elements, differences between mean shifts were 0.32 V off, where 0.25 was allowed and predicting no change gives 0.44. That supports a large change's direction, and not its size. The other quantities are unchecked. No measured shift was compared for Ge. No measured shift was compared for Pm.", "limits": "There is no silicon channel, gate metal or fixed charge, and the layer was put at the interface by hand. The potentials have no explicit long-range electrostatics. PET-MAD's energies favour large dipoles more than r²SCAN's do, so it probably exaggerates differences between layers. The slab's free faces can set its gap. The melt's height is fixed by an assumed volume for each oxide, which the added thickness mostly repeats.", "note": "This is one small glass. Its step scatters from glass to glass by 0.6 to 1.2 V, depending on the layer, so only the mean of many is a prediction. A state's shares are as our DFT code divides it among the atoms, and another division would give other shares.", "caution": "Some of these results are doubtful; see the notes after them.", "zero_of_the_shifts": "The blank only adds HfO₂ to HfO₂, which should shift nothing, yet its vacuum step lies 0.26 ± 0.05 V from that of the stack with no layer, for an unknown cause. So the zero of these shifts is unsure by about that much, and those from the blank were mostly more negative than the measured ones. This layer's mean shift is negative from the blank and positive from the stack with no layer, so the calculation doesn't show which way it moves a threshold.", "threshold_shift_of_all_cells_V": {"mean": -0.233, "standard_error": 0.072, "cells": 126, "mean_from_the_stack_with_no_layer": 0.036}, "r2SCAN": {"vacuum_step_hafnia_less_silica_eV": -0.964, "slab_gap_eV": 4.279, "highest_filled_state_shares": {"O": 0.96, "Si": 0.0, "Hf": 0.04, "Ge": 0.0, "Pm": 0.0}, "lowest_empty_state_shares": {"O": 0.56, "Si": 0.02, "Hf": 0.26, "Ge": 0.14, "Pm": 0.03}, "threshold_shift_V": -0.425, "largest_force_left_eV_per_angstrom": 0.098, "dopants": {"Ge": {"effective_coordination_number": 4.39, "oxygen_bond_angstrom": 1.802, "share_of_its_oxygens_on_Si": 0.24, "share_of_its_oxygens_on_Hf": 0.71}, "Pm": {"effective_coordination_number": 5.53, "oxygen_bond_angstrom": 2.388, "share_of_its_oxygens_on_Si": 0.62, "share_of_its_oxygens_on_Hf": 0.48}}, "Si_O_Si_bridges": 42, "oxygens_on_one_Si": 13, "O_O_bonds": 0}, "structure_from_the_learned_potentials": {"cell_angstrom": [10.5, 10.5, 29.0], "elements": "O O O Si O O Si Si O O O O O O Si O O Si Si O O O Si O O Si Si Si Si O O O Si Si O O O O O O O O O Si O Si O O O O O O Si Si Si O Si O Si O Si O O Si O Si Si O O O O O O O Hf O O O Hf O O O Hf O O O O Hf Hf Hf O Hf Hf Hf O Hf Hf O Hf O Hf Hf O O O Hf Hf O O O O O Hf O O O Hf O O O Hf Hf O Hf O Hf Hf O O O O O O O O O Hf O O O O O O O O O O Ge O Pm O Ge Pm O Pm Pm O O O O Ge O Ge O O O", "tags": "0010101110110011100001100000111101010111100011001100110001111111000011002121222112111212221121211121112122122111121222122221211111122211222212121111111111111111111111", "positions_angstrom": [[1.993, 1.491, 8.873], [4.124, 2.274, 7.476], [1.767, 9.914, 12.623], [9.264, 4.665, 5.951], [8.62, 9.11, 10.167], [5.684, 2.677, 5.444], [4.714, 9.696, 9.507], [3.31, 3.192, 11.476], [8.181, 1.117, 10.15], [8.797, 4.752, 7.506], [4.825, 5.52, 10.454], [0.624, 5.659, 9.644], [2.145, 7.383, 7.936], [10.11, 0.345, 8.628], [5.926, 4.3, 10.603], [9.838, 8.541, 12.382], [3.313, 3.421, 9.86], [0.971, 0.713, 7.865], [4.201, 2.12, 5.87], [4.209, 0.537, 5.508], [8.827, 8.846, 5.961], [6.145, 2.68, 10.219], [8.67, 10.426, 9.197], [0.707, 1.694, 6.582], [6.186, 9.282, 5.94], [2.077, 8.446, 6.703], [9.853, 7.606, 6.271], [4.667, 9.713, 6.328], [2.196, 4.188, 13.997], [5.736, 7.41, 12.001], [8.175, 1.908, 15.725], [6.683, 4.71, 9.145], [0.854, 7.152, 8.9], [4.254, 9.592, 14.243], [7.365, 2.613, 7.575], [9.028, 6.561, 10.699], [4.688, 10.034, 7.917], [3.354, 10.051, 10.337], [4.334, 10.297, 12.787], [0.627, 8.17, 10.154], [3.622, 8.109, 14.119], [10.065, 7.369, 7.897], [2.804, 2.816, 5.297], [7.881, 3.848, 8.493], [5.887, 0.009, 10.302], [6.716, 1.325, 10.836], [1.689, 9.894, 7.308], [1.978, 3.761, 7.574], [10.004, 4.56, 12.038], [3.115, 7.264, 11.355], [3.549, 8.567, 6.028], [7.71, 10.076, 7.964], [3.005, 0.087, 11.839], [9.782, 5.089, 10.494], [2.926, 2.761, 8.443], [8.186, 3.61, 5.278], [1.425, 3.113, 6.188], [4.973, 8.105, 9.639], [9.858, 3.676, 13.442], [6.846, 1.284, 12.443], [4.602, 7.055, 10.828], [8.514, 4.043, 14.368], [6.962, 4.75, 11.881], [9.641, 8.067, 10.865], [9.304, 6.249, 5.535], [7.235, 2.443, 5.953], [7.643, 9.903, 6.354], [7.726, 0.898, 5.662], [9.008, 3.861, 9.748], [2.837, 1.685, 11.79], [0.268, 4.088, 5.618], [0.856, 7.983, 5.719], [8.361, 4.877, 23.669], [0.897, 6.425, 18.303], [1.817, 3.124, 23.293], [10.026, 2.081, 13.298], [8.359, 1.378, 23.665], [0.345, 10.126, 21.908], [9.732, 8.375, 22.194], [1.336, 1.385, 16.567], [6.999, 8.427, 19.807], [0.343, 3.127, 21.906], [5.465, 8.466, 18.381], [9.664, 8.504, 20.018], [8.769, 7.078, 17.972], [3.068, 10.132, 21.71], [4.004, 8.054, 16.8], [1.817, 10.125, 23.295], [1.818, 6.624, 23.289], [7.068, 6.625, 23.297], [5.615, 5.55, 14.207], [2.935, 3.033, 19.614], [4.484, 8.377, 22.192], [3.023, 10.286, 19.677], [3.112, 8.377, 23.661], [8.162, 10.121, 19.538], [7.805, 6.524, 19.551], [4.306, 8.694, 19.938], [7.064, 3.124, 23.294], [9.506, 1.369, 20.088], [0.162, 1.506, 18.251], [4.2, 6.486, 15.302], [0.669, 1.376, 23.721], [9.722, 4.759, 16.77], [3.112, 4.874, 23.66], [9.731, 1.375, 22.194], [10.442, 8.182, 18.148], [5.92, 8.379, 23.722], [5.593, 3.124, 21.904], [8.459, 9.992, 14.748], [9.598, 10.247, 17.978], [0.629, 4.173, 14.351], [7.024, 0.266, 15.924], [3.07, 6.627, 21.706], [6.001, 6.581, 18.317], [5.596, 6.627, 21.907], [4.479, 1.374, 22.194], [0.67, 4.878, 23.719], [9.454, 4.946, 19.84], [8.319, 10.126, 21.71], [7.067, 10.125, 23.294], [9.729, 4.876, 22.194], [8.362, 8.375, 23.667], [7.983, 2.875, 19.702], [0.671, 8.373, 23.72], [5.327, 4.604, 18.124], [3.455, 1.736, 16.28], [6.934, 4.584, 19.499], [1.1, 3.562, 18.674], [1.811, 9.089, 18.526], [4.199, 4.582, 19.873], [8.318, 6.625, 21.711], [0.346, 6.625, 21.9], [5.919, 4.875, 23.718], [3.962, 2.885, 17.833], [2.312, 4.122, 12.36], [4.482, 4.875, 22.19], [5.918, 1.375, 23.72], [3.065, 3.121, 21.707], [3.11, 1.377, 23.67], [6.96, 1.254, 19.565], [8.315, 3.129, 21.71], [9.012, 2.718, 17.97], [5.598, 10.126, 21.901], [4.085, 5.327, 16.796], [5.795, 9.486, 14.754], [2.632, 5.722, 14.366], [8.446, 3.594, 16.326], [4.801, 3.542, 11.994], [7.445, 9.261, 12.818], [6.82, 9.824, 17.659], [2.618, 9.227, 16.838], [0.166, 0.328, 14.521], [7.866, 7.152, 13.563], [1.603, 7.532, 12.859], [6.202, 3.078, 13.957], [6.772, 4.027, 16.708], [1.652, 1.272, 19.55], [3.701, 0.006, 17.669], [3.166, 10.348, 15.229], [6.67, 6.169, 12.908], [4.145, 1.428, 20.111], [0.018, 4.943, 18.362], [5.383, 1.509, 15.579], [1.06, 8.782, 16.116], [3.104, 3.074, 14.759]]}, "structure_after_r2SCAN": {"cell_angstrom": [10.5, 10.5, 29.0], "elements": "O O O Si O O Si Si O O O O O O Si O O Si Si O O O Si O O Si Si Si Si O O O Si Si O O O O O O O O O Si O Si O O O O O O Si Si Si O Si O Si O Si O O Si O Si Si O O O O O O O Hf O O O Hf O O O Hf O O O O Hf Hf Hf O Hf Hf Hf O Hf Hf O Hf O Hf Hf O O O Hf Hf O O O O O Hf O O O Hf O O O Hf Hf O Hf O Hf Hf O O O O O O O O O Hf O O O O O O O O O O Ge O Pm O Ge Pm O Pm Pm O O O O Ge O Ge O O O", "tags": "0010101110110011100001100000111101010111100011001100110001111111000011002121222112111212221121211121112122122111121222122221211111122211222212121111111111111111111111", "positions_angstrom": [[1.993, 1.491, 8.873], [4.124, 2.274, 7.476], [1.763, 9.996, 12.521], [9.264, 4.665, 5.951], [8.635, 9.096, 10.182], [5.684, 2.677, 5.444], [4.723, 9.707, 9.489], [3.37, 3.238, 11.418], [8.211, 1.088, 10.171], [8.797, 4.752, 7.506], [4.855, 5.539, 10.452], [0.651, 5.646, 9.576], [2.145, 7.383, 7.936], [10.11, 0.345, 8.628], [5.956, 4.314, 10.572], [9.898, 8.503, 12.358], [3.389, 3.444, 9.81], [0.971, 0.713, 7.865], [4.201, 2.12, 5.87], [4.209, 0.537, 5.508], [8.827, 8.846, 5.961], [6.243, 2.701, 10.176], [8.676, 10.415, 9.195], [0.707, 1.694, 6.582], [6.186, 9.282, 5.94], [2.077, 8.446, 6.703], [9.853, 7.606, 6.271], [4.667, 9.713, 6.328], [2.241, 4.273, 13.85], [5.785, 7.468, 11.92], [8.187, 2.024, 15.419], [6.694, 4.744, 9.114], [0.854, 7.152, 8.9], [4.38, 9.622, 13.986], [7.365, 2.613, 7.575], [9.059, 6.551, 10.639], [4.688, 10.034, 7.917], [3.322, 10.098, 10.226], [4.371, 10.349, 12.558], [0.655, 8.171, 10.148], [3.704, 8.159, 13.872], [10.065, 7.369, 7.897], [2.804, 2.816, 5.297], [7.881, 3.848, 8.493], [5.899, 0.025, 10.274], [6.738, 1.329, 10.826], [1.689, 9.894, 7.308], [1.978, 3.761, 7.574], [10.145, 4.581, 11.926], [3.115, 7.283, 11.272], [3.549, 8.567, 6.028], [7.71, 10.076, 7.964], [2.998, 0.16, 11.714], [9.821, 5.087, 10.416], [2.926, 2.761, 8.443], [8.186, 3.61, 5.278], [1.425, 3.113, 6.188], [4.979, 8.12, 9.594], [9.948, 3.618, 13.242], [6.865, 1.287, 12.43], [4.614, 7.08, 10.787], [8.608, 4.1, 14.109], [7.014, 4.779, 11.824], [9.675, 8.043, 10.844], [9.304, 6.249, 5.535], [7.235, 2.443, 5.953], [7.643, 9.903, 6.354], [7.726, 0.898, 5.662], [9.018, 3.846, 9.729], [2.82, 1.757, 11.737], [0.268, 4.088, 5.618], [0.856, 7.983, 5.719], [8.52, 5.009, 23.265], [1.022, 6.58, 17.863], [1.975, 3.256, 22.889], [10.029, 2.042, 13.007], [8.517, 1.509, 23.261], [0.504, 10.257, 21.504], [9.89, 8.506, 21.79], [1.455, 1.4, 16.17], [7.118, 8.557, 19.45], [0.502, 3.258, 21.502], [5.588, 8.588, 18.022], [9.802, 8.635, 19.598], [8.86, 7.268, 17.548], [3.227, 10.264, 21.306], [4.09, 8.154, 16.488], [1.976, 10.257, 22.891], [1.976, 6.755, 22.885], [7.227, 6.756, 22.893], [5.587, 5.557, 14.054], [3.08, 3.163, 19.229], [4.642, 8.509, 21.787], [3.148, 10.416, 19.297], [3.27, 8.509, 23.257], [8.287, 10.245, 19.14], [7.952, 6.676, 19.15], [4.419, 8.81, 19.56], [7.223, 3.256, 22.89], [9.664, 1.495, 19.684], [0.308, 1.62, 17.858], [4.165, 6.53, 15.094], [0.827, 1.508, 23.317], [9.78, 4.943, 16.415], [3.27, 5.006, 23.255], [9.89, 1.507, 21.79], [10.542, 8.315, 17.702], [6.079, 8.51, 23.318], [5.752, 3.256, 21.499], [8.607, 10.054, 14.475], [9.701, 10.388, 17.552], [0.715, 3.968, 14.226], [7.15, 0.357, 15.59], [3.229, 6.758, 21.301], [6.149, 6.711, 17.927], [5.755, 6.758, 21.503], [4.637, 1.506, 21.79], [0.829, 5.01, 23.315], [9.622, 5.094, 19.433], [8.478, 10.257, 21.306], [7.225, 10.257, 22.889], [9.888, 5.007, 21.79], [8.52, 8.507, 23.263], [8.149, 3.012, 19.313], [0.829, 8.504, 23.316], [5.461, 4.739, 17.79], [3.613, 1.823, 15.974], [7.098, 4.717, 19.118], [1.256, 3.694, 18.229], [1.889, 9.278, 18.115], [4.359, 4.7, 19.53], [8.477, 6.757, 21.307], [0.504, 6.756, 21.496], [6.078, 5.007, 23.314], [4.144, 2.988, 17.492], [2.394, 4.24, 12.226], [4.641, 5.007, 21.785], [6.076, 1.506, 23.316], [3.223, 3.252, 21.302], [3.269, 1.508, 23.265], [7.116, 1.406, 19.187], [8.474, 3.26, 21.305], [9.174, 2.848, 17.573], [5.756, 10.258, 21.497], [4.064, 5.458, 16.633], [5.927, 9.522, 14.46], [2.5, 5.849, 14.23], [8.549, 3.721, 15.997], [4.875, 3.527, 11.925], [7.554, 9.241, 12.68], [6.942, 9.956, 17.329], [2.728, 9.358, 16.471], [0.247, 0.351, 14.248], [7.878, 7.186, 13.518], [1.666, 7.676, 12.791], [6.336, 3.163, 13.811], [6.852, 4.134, 16.333], [1.8, 1.423, 19.153], [3.882, 0.098, 17.34], [3.31, 10.408, 14.96], [6.697, 6.212, 12.825], [4.279, 1.545, 19.717], [0.17, 5.081, 17.947], [5.477, 1.57, 15.243], [1.19, 8.86, 15.687], [3.285, 3.266, 14.572]]}, "notes_on_the_results": {"known_limit": "Where our DFT code holds a lanthanide's 4f shell in the core, it uses pslibrary's PAW files with an added f projector. That projector was set by agreement with VASP, so a repeat in VASP isn't wholly independent. "}, "run_times": ["melt and quench of 2 cells with the learned potential PET-MAD, 64 runs (166 atoms): 2,229 to 7,440 s each on 4 vCPUs (AMD EPYC, Intel Xeon).", "r²SCAN relaxation in our DFT code, 127 runs (166 atoms): 146 to 2,264 s each on 16 vCPUs (AMD EPYC, Intel Xeon).", "HSE06 single point in our DFT code, 4 runs (166 atoms): 524 to 1,050 s each on 16 vCPUs (AMD EPYC, Intel Xeon)."]}